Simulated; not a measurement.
{"formula": "La5O2NS4", "space_group": "C2/m", "property": "point defect", "of": {"defect": "Pm on La's site", "site": ["La", "4i", 0.0778, 0, 0.5933]}, "method": {"name": "HSE06 supercell at one k-point, with the atoms held where r²SCAN left them after a search in PBEsol, and corrected for its size, with the 4f electrons of Pm held in the core, as many as Pm³⁺ has", "program": "VASP 6.6.1, with our DFT code for the band gap and the permittivities, and pydefect 0.10.1 for the correction", "known_error": "This sort of defect wasn't checked systematically, but donors' levels deeper than 0.1 eV were 0.3 eV from measured ones on average, and anion vacancies' 0.5 eV; any level at which the 4f shell of Pm gains or loses an electron is missing, and so is any charge that needs one."}, "notes": ["An electron that might trap itself beside it wasn't sought. Only the nearest neighbours are listed, so longer bonds may be left out.", "The remaining notes are on the crystal's structure and ground state.", "The gap in r²SCAN is typically 20 to 30% too narrow, by our tests."], "caution": "Some of these results are doubtful; see the notes after them.", "values": {"host_band_gap_eV": 2.27, "stable_charges": [1, 0], "transition_levels": [{"charges": "+1/0", "above_valence_band_eV": 0.12, "below_conduction_band_eV": 2.15}]}, "structure": {"cell": {"a": 15.784, "b": 4.097, "c": 16.79, "beta": 101.04}, "sites": [["La", "4i", 0.0165, 0, 0.1673], ["La", "4i", 0.0778, 0, 0.5933], ["La", "4i", 0.2667, 0, 0.2064], ["La", "4i", 0.3592, 0, 0.5859], ["La", "4i", 0.3756, 0, 0.9755], ["O", "4i", 0.1379, 0, 0.0964], ["O", "4i", 0.4966, 0, 0.0857], ["N", "4i", 0.0728, 0, 0.4504], ["S", "4i", 0.1785, 0, 0.9005], ["S", "4i", 0.2869, 0, 0.4058], ["S", "4i", 0.3424, 0, 0.7567], ["S", "4i", 0.453, 0, 0.2836]], "relaxed_in": "r²SCAN", "starting_structure": "a calculated one from the Materials Project"}, "ground_state": {"method": "r²SCAN", "program": "our DFT code", "energy_above_hull_meV_per_atom": 3, "magnetic_order": "none"}, "notes_on_the_results": {"notes": ["Charges from +2 to −2 were calculated, in a supercell of 72 atoms whose images lie 10.0 Å apart. There, at one mean-value k-point, away from Γ, VASP relaxed 15 defect structures with PBEsol, and then, with r²SCAN, the best at each charge that the defect held. A relaxation stops, often at its first step in the second functional, once it is predicted to gain under 4 meV more in the first or 8 meV in the second, and that gain is counted. One that runs out of steps may have up to 50 meV left. The size correction (after Kumagai and Oba) uses a static permittivity of 19 to 21 by axis. Of three sites it is on the one that is lowest at a charge of 0, by 0.08 and 0.13 eV in PBEsol. Its other charges were started only there, and on another site its levels may differ. Of the five sites that La has, only three were calculated.", "VASP then ran HSE06 on four of the defect's structures and on the perfect cell, with the atoms held. Those are the states that were stable in r²SCAN or might become so, and the hybrid hasn't tested any other charge. The valence-band top is the perfect cell's highest level, moved by r²SCAN's step from its k-point to the true top, and the gap of 2.3 eV is HSE06's by our DFT code.", "As the Fermi level rises through the gap, the defect's charge goes from +1 to 0. (+1/0) lies 0.12 eV above the valence-band top and 2.15 eV below the conduction-band bottom. No negative state was found to be stable in the gap (though the crossing (0/−1) lies only 0.04 eV inside the conduction band).", "Counting from the valence-band top, the study from r²SCAN's energies, in the same gap, has (+1/0) at 0.19 eV.", "At a charge of 0, it has 2 N at 2.34 Å and 4 S at 2.91 to 2.97 Å, where La had 2 N at 2.35 to 2.39 Å and 4 S at 2.96 to 3.01 Å. At a charge of +1, with one unpaired electron and 79% of the atoms' spin on two N, it has 2 N at 2.34 Å and 4 S at 2.88 to 2.93 Å, where La had 2 N at 2.35 to 2.39 Å and 4 S at 2.96 to 3.01 Å.", "The 4f electrons of Pm are held in the core, so any band edge, level or trapping that they would bring is left out. Much of the conduction-band bottom lies on La, whose 4f levels r²SCAN misplaces, so the defect's levels are less sure than usual."]}, "run_times": {"this_property": ["Our DFT code, r²SCAN single point (24 atoms, 24 k-points): 19 s on 4 vCPUs (Intel Xeon).", "Our DFT code, HSE06 single point with band energies (24 atoms, 24 k-points, bands at 3 k-points): 4.4 min on 32 vCPUs (Intel Xeon).", "Our DFT code, r²SCAN single point with band energies (24 atoms, 40 k-points, bands at 4 k-points): 13 s on 16 vCPUs (Intel Xeon).", "Our DFT code, r²SCAN DFPT Γ-point phonons, permittivity and Born charges with their ground state (24 atoms, 40 k-points, 160-point k-mesh for the field's response in a reduced basis): 66 min on 16 vCPUs (AMD EPYC).", "pydefect, finite-size charge corrections, 23 runs: 1 to 11 s each on 4 vCPUs, summing to 61 s.", "Its runs, timed or not, include those on the perfect crystal, and the semilocal search for the defect's structures."]}}